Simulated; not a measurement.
{"formula": "Hf6InAl", "space_group": "P4/mmm", "property": "relaxed structure and formation energy", "method": {"name": "r²SCAN", "program": "dft", "known_error": "On alloys and other crystals with few anions or none in our tests, it missed measured formation enthalpies by 0.05 eV per atom and volumes by 1.5% on average. Its competing phases and elements may have used any of our builds. Put on one zero, their energies agreed within 0.13 meV per atom in nine of ten, but about one magnetic run in fifty ended in another state."}, "notes": ["A learned potential took the relaxation's first steps, and DFT finished it. No distortion of lower symmetry was looked for, except any that an order of spins or orbitals brings, so the crystal may be unstable against one.", "The values with spin–orbit coupling rest on a further run, with no atom moved. All the others leave it out.", "The hull is built from a list of measured and predicted phases of these elements, in the same method. Most of those were relaxed by a learned potential and then loosely by DFT, which in a few left the potential's cell as it was.", "In our tests the cohesive energies of 22 transition metals missed by 0.4 eV per atom on average, and a compound carries its elements' errors in proportion.", "The states at the Fermi level are averaged over about 0.1 eV.", "A label such as Hf1 counts that element's sites, in the structure's order.", "The formation energy is relative to hcp Hf, tetragonal In and fcc Al.", "Our list of phases has no other structure of this formula, so none was compared."], "values": {"formation_energy_eV_per_atom": -0.214, "energy_above_hull_meV_per_atom": 9, "cohesive_energy_eV_per_atom": 5.73, "band_gap_eV": 0.0, "states_at_fermi_level_per_eV_per_atom": 0.73, "unenhanced_sommerfeld_coefficient_mJ_per_K2_per_mol_of_atoms": 1.72, "density_g_per_cm3": 12.08, "volume_Å3_per_atom": 20.83, "magnetic_order": "none", "formation_energy_with_spin_orbit_eV_per_atom": -0.212, "band_gap_with_spin_orbit_eV": 0.0, "states_at_fermi_level_with_spin_orbit_per_eV_per_atom": 0.76, "dimensions_of_bonding": 3, "is_polar": false, "nearest_neighbours_Å": {"Hf–Al": 3.05, "Hf–Hf": 3.05, "Hf–In": 3.09}, "neighbours": {"Hf1": "4 In at 3.09 Å and 8 Hf at 3.13 Å [cuboctahedron]", "Hf2": "8 Hf at 3.05 Å and 4 Al at 3.09 Å [cuboctahedron]", "Hf3": "8 Hf (2 at 3.05, 4 at 3.09 and 2 at 3.13 Å), 2 Al at 3.05 Å and 2 In at 3.13 Å [cuboctahedron]", "In": "12 Hf (4 at 3.09 and 8 at 3.13 Å) [cuboctahedron]", "Al": "12 Hf (8 at 3.05 and 4 at 3.09 Å) [cuboctahedron]"}, "lowest_mixture_of_other_formulas": [{"formula": "Hf3In", "space_group": "I4/mmm", "share_of_atoms": 0.5, "formation_energy_eV_per_atom": -0.185, "structure_is_by_analogy": true}, {"formula": "Hf4Al3", "space_group": "P6/mmm", "share_of_atoms": 0.292, "formation_energy_eV_per_atom": -0.446, "structure_is_from": "the Materials Project"}, {"formula": "Hf", "share_of_atoms": 0.208}], "energy_above_that_mixture_meV_per_atom": 9}, "structure": {"cell": {"a": 4.367, "c": 8.737}, "sites": [["Hf", "1a", 0, 0, 0], ["Hf", "1b", 0, 0, 0.5], ["Hf", "4i", 0, 0.5, 0.2567], ["In", "1c", 0.5, 0.5, 0], ["Al", "1d", 0.5, 0.5, 0.5]], "relaxed_in": "r²SCAN", "before_relaxation": {"source": "a calculated one from the Alexandria database", "space_group": "P4/mmm", "cell": {"a": 4.382, "c": 8.758}, "sites": [["Hf", "1a", 0, 0, 0], ["Hf", "1b", 0, 0, 0.5], ["Hf", "4i", 0, 0.5, 0.257], ["In", "1c", 0.5, 0.5, 0], ["Al", "1d", 0.5, 0.5, 0.5]]}}, "notes_on_the_results": {"notes": ["No lower state came from starting with parallel or opposed spins."]}, "run_times": {"relaxation_and_ground_state": ["The learned potential PET-MAD, first guess at the structure, which DFT may not use (8 atoms): 10 s on 4 vCPUs (Intel Xeon).", "r²SCAN single point, 17 runs: from 7 s (8 atoms, 192 k-points, light settings) to 34 s (16 atoms, 98 k-points, spin-polarised, light settings) on 4 vCPUs (AMD EPYC), summing to 4.9 min.", "r²SCAN relaxation (8 atoms, 216 k-points, 4 steps): 17 s on 4 vCPUs (AMD EPYC).", "r²SCAN single point with band energies (8 atoms, 294 k-points, bands at 144 k-points): 8 s on 16 vCPUs (AMD EPYC).", "r²SCAN single point with density of states (8 atoms, 128 k-points, 1,024-point k-mesh for the density of states): 12 s on 4 vCPUs (AMD EPYC).", "r²SCAN+SOC single point with density of states (8 atoms, 128 k-points, 1,024-point k-mesh for the density of states): 25 s on 16 vCPUs (AMD EPYC).", "Together these used 31 vCPU-minutes."]}}